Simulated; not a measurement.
{"formula": "NiMoO4", "space_group": "P2/c", "property": "vacancy", "of": {"defect": "Ni vacancy", "charge": 0}, "method": {"name": "r²SCAN+U (U = 2.4 eV on Ni and 2.7 eV on Mo) supercell, relaxed in a fixed cell", "program": "dft"}, "notes": ["It is in an antiferromagnetic supercell of 96 atoms that repeats every 10.8 Å.", "With a U, the energy of elemental Ni has a shift that is fitted to measured formation enthalpies.", "In the compound the chemical potential of Ni is at most its element's, and wherever it is lower, the vacancy costs less by as much.", "Only the neutral defect was calculated, though in a crystal with a gap a charged one may cost less.", "The remaining notes are on the crystal's structure and ground state.", "In our tests on oxides of divalent Mn or Ni, the gap in r²SCAN with a U was mostly too narrow, by up to 1.8 eV.", "r²SCAN+U can choose the wrong magnetic order, or give one to a crystal that really has none."], "values": {"formation_energy_with_its_atom_put_in_its_element_eV": 5.23, "element_as": "Ni's fitted energy", "change_of_net_moment_muB": 0.0}, "structure": {"cell": {"a": 4.603, "b": 5.687, "c": 4.871, "beta": 90.77}, "sites": [["Ni", "2e", 0, 0.1611, 0.25], ["Mo", "2f", 0.5, 0.6862, 0.25], ["O", "4g", 0.2425, 0.122, 0.9056], ["O", "4g", 0.2798, 0.3922, 0.4341]], "relaxed_in": "r²SCAN+U (U = 2.4 eV on Ni and 2.7 eV on Mo)", "starting_structure": "a calculated one from the Materials Project"}, "ground_state": {"method": "r²SCAN+U", "program": "dft", "energy_above_hull_meV_per_atom": 0, "magnetic_order": "antiferromagnetic"}, "notes_on_the_results": {"notes": ["Relaxing moves the nearest atoms: 6 O by 0.09 to 0.21 Å outwards.", "The crystal's gap in r²SCAN+U is 2.46 eV, and the vacancy leaves 2.0 empty states in it, about 0.4 eV above the valence band.", "If Ni's charge in the crystal is +2, as was assumed, its vacancy leaves two holes. A U can hold them on single atoms, so relaxations were started with them on chosen atoms, and with none chosen. In the lowest, no single atom with a U takes up much of them. Of the three starts, one ended in that state. The start on 2 Ni at 3.0 Å ended with them on no single atom with a U, 0.09 eV higher. The start on 1 Ni at 3.0 Å and 1 Ni at 4.6 Å ended with them on no single atom with a U, 0.09 eV higher. No start put a lone hole on a single anion. Other placements may be lower.", "A learned potential (PET-OMat) gave DFT its first guess, and found no other low minimum by pushing the atoms around this vacancy. Two further starting structures for DFT had a new bond between two of the vacancy's anions. Those gave no clearly lower form. Also relaxed: the same site from a starting structure with bonded anions, 0.13 eV higher (its largest move is O's 0.69 Å and its shortest new contact is O–O at 1.43 Å); the same site from a starting structure with bonded anions, 2.03 eV higher (its largest move is O's 1.53 Å, its shortest new contact is O–O at 1.35 Å and its highest filled level lies about 0.9 eV above the valence band)."]}, "run_times": {"this_property": ["The learned potential PET-OMat, relaxations of a supercell with a vacancy (95 atoms, 1 defect position): 1.8 min on 16 vCPUs (AMD EPYC).", "r²SCAN+U relaxation in a fixed cell, 10 runs (9 k-points, spin-polarised): from 2.0 min (96 atoms, 5 steps) to 6.2 min (95 atoms, 16 steps) on 16 vCPUs (AMD EPYC), summing to 45 min.", "r²SCAN+U single point (24 atoms, 36 k-points, spin-polarised): 26 s on 4 vCPUs (AMD EPYC).", "r²SCAN+U single point, 3 runs (spin-polarised): from 13 s (24 atoms, 64 k-points) to 2.5 min (95 atoms, 16 k-points) on 16 vCPUs (AMD EPYC), summing to 4.6 min.", "Together these used 14 vCPU-hours.", "Its runs, timed or not, include those on the perfect crystal, but not any shared ones behind its element's energy."]}}